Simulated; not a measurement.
{"formula": "LaV3O9", "space_group": "P2_1/m", "property": "point defect", "of": {"defect": "Mg on La's site"}, "method": {"name": "r²SCAN supercell at one k-point, searched from several starting structures in PBEsol, corrected for its size, and set against HSE06's band edges", "program": "VASP 6.6.1, with our DFT code for the band edges and the permittivity, and pydefect 0.10.1 for the correction", "known_error": "Twenty-four acceptors' levels were 0.26 eV from measured ones on average, and mostly too deep; formation energies were 0.5 eV off for Schottky and Frenkel pairs, nearly all in halides, and a like calculation of neutral oxygen vacancies was 0.8 eV off."}, "notes": ["Charges from +3 to −1 were calculated, in a supercell of 78 atoms whose images lie 9.5 Å apart. There, at one mean-value k-point, away from Γ, VASP relaxed 18 defect structures with PBEsol, and then, with r²SCAN, the best at each charge that the defect held. A relaxation stops, often at its first step in the second functional, once it is predicted to gain under 4 meV more in the first or 8 meV in the second, and that gain is counted. One that runs out of steps may have up to 50 meV left. The size correction (after Kumagai and Oba) uses a static permittivity of 10 to 20 by axis.", "O₂ is taken as no richer than at 1000 K and 1 bar, and all else is at 0 K.", "The remaining notes are on the crystal's structure and ground state.", "In our tests on thirteen oxides of pentavalent V, the gap in r²SCAN was from 13% narrower than the measured one to 30% wider, and more often wider."], "caution": "Some of these results are doubtful; see the notes after them.", "structure": {"cell": {"a": 4.974, "b": 9.489, "c": 7.44, "beta": 100.25}, "sites": [["La", "2e", 0.0784, 0.25, 0.0009], ["V", "2e", 0.7358, 0.25, 0.3487], ["V", "4f", 0.4441, 0.5725, 0.3011], ["O", "2e", 0.0654, 0.25, 0.3532], ["O", "2e", 0.6141, 0.25, 0.125], ["O", "2e", 0.7165, 0.25, 0.723], ["O", "4f", 0.2227, 0.0089, 0.1442], ["O", "4f", 0.2817, 0.1096, 0.7815], ["O", "4f", 0.3883, 0.5926, 0.5598]], "relaxed_in": "r²SCAN", "starting_structure": "a calculated one from the Materials Project"}, "values": {"host_band_gap_eV": 4.2, "stable_charges": [1, -1], "further_charges_may_be_stable": true, "transition_levels": [{"charges": "+1/-1", "above_valence_band_eV": 1.36, "below_conduction_band_eV": 2.84}], "formation_energy_with_fermi_level_at_valence_band_top_eV": {"+1": 1.54, "-1": 4.27}, "formation_energy_with_fermi_level_in_mid_gap_eV": 2.17, "growth_for_these_energies": {"favours_the_defect": "most", "chemical_potentials_from_elements_at_0_K_eV": {"Mg": -5.54, "La": -9.41}, "in_equilibrium_with": ["the phases into which the crystal would decompose, in its place", "O₂ gas at 1000 K and 1 bar", "solid V₂O₅ from our own calculations", "solid MgV₂O₆ from the Materials Project"]}}, "ground_state": {"method": "r²SCAN", "program": "our DFT code", "energy_above_hull_meV_per_atom": 14, "magnetic_order": "none"}, "notes_on_the_results": {"notes": ["Aligned by the mean electrostatic potential, HSE06's valence-band top lies 0.69 eV below r²SCAN's, and its conduction-band bottom 0.62 eV above r²SCAN's, whose gap is 2.89 eV with the supercell's settings. Unless it is said below, a deep level stays put while those edges move, so its depth changes by that edge's shift.", "The level (+1/−1) takes more than one electron at once (negative U), and there the charge 0 lies 0.38 eV higher with its hole self-trapped (and its self-interaction taken out).", "At a charge of −1, it has 6 O at 2.04 to 2.56 Å, where La had 10 O at 2.46 to 2.98 Å (of which 4 O are now 2.91 to 3.38 Å away), and lies 0.6 Å off the site. At a charge of +1, it has 6 O at 2.04 to 2.20 Å, where La had 10 O at 2.46 to 2.98 Å (of which 4 O are now 3.40 to 3.65 Å away), and lies 0.9 Å off the site.", "These energies put the crystal 14 meV per atom above its competing phases of other formulas, which is within the functional's error, so it is taken as level with them, which narrows the chemical potentials' range or fixes them.", "The following capture's numbers are only for information, and aren't settled, since one of its two states is never stable. At a charge of 0 the defect can capture an electron from the conduction-band bottom, which frees 3.22 eV. The atoms then move, by 6.1 amu^½ Å in mass-weighted distance, and give 0.77 eV to phonons, so the emission peaks at 2.45 eV. Of that relaxation, 0.29 eV is the correction for the cell's size, mostly for the ions' polarisation beyond it. The motion and its forces are only those within the cell. By the forces that set off that motion, the phonons' mean energy is 71 meV, and so the Huang–Rhys factor is 11. That makes the band 0.55 eV wide at half its height in the cold, and 0.59 eV at 300 K. The two states' parabolas cross 1.9 eV up, which is the classical barrier to capture without light. Any error in HSE06's gap passes into these energies. This capture is at the level (0/−1), 0.98 eV above the valence-band top and 3.22 eV below the conduction-band bottom. That isn't among the levels above, since the state at a charge of 0 misses being stable by 0.38 eV where it comes nearest. In that state the hole traps itself. It is shared by two O, which close from 2.84 to 2.40 Å and hold 35% and 20% of its orbital.", "These further numbers aren't settled. A state at a charge of +2 isn't counted, since this method can't put a further, loosely held hole on the same footing as the trapped first one. If it is counted, then by r²SCAN's own states, at +3, +2, +1, 0 and −1, without the trapped one, (+2/+1) lies 0.59 eV above the valence-band top.", "With the Fermi level at the valence-band top, the formation energy is 3.29 eV at a charge of 0. By these runs that charge is never stable.", "Places off the site weren't searched at a charge of −1, and so small an ion may lie lower at one. This Mg has no valence electron left to give once the defect's charge is −1, so at +1 the further holes are on the host's atoms, some of which may have formed a new bond. Only the nearest neighbours are listed, so longer bonds may be left out. In such a compound of V, HSE06's gap may be too wide as well as too narrow, and the levels' depths err with it. The edges' error also passes into the formation energies of charged states, and of those with a shallow or localised carrier."]}, "run_times": {"this_property": ["Our DFT code, r²SCAN single point (26 atoms, 24 k-points): 10 s on 4 vCPUs (AMD EPYC).", "Our DFT code, HSE06 single point with band energies (26 atoms, 24 k-points, bands at 3 k-points): 2.2 min on 16 vCPUs (AMD EPYC).", "Our DFT code, r²SCAN single point with band energies (26 atoms, 63 k-points, bands at 4 k-points): 9 s on 16 vCPUs (AMD EPYC).", "Our DFT code, r²SCAN DFPT Γ-point phonons, permittivity and Born charges with their ground state (26 atoms, 48 k-points, further k-points of its own for the field's response): 98 s on 16 vCPUs (AMD EPYC).", "pydefect, finite-size charge corrections, 30 runs: 1 to 6 s each on 4 vCPUs (AMD EPYC), summing to 94 s.", "Its runs, timed or not, include those on the perfect crystal, and any on an element, but not those behind its hull of competing phases."]}}